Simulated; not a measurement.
{"formula": "YCu8Zn3", "space_group": "P3m1", "property": "relaxed structure and formation energy", "method": {"name": "r²SCAN", "program": "dft", "known_error": "On alloys and other crystals with few anions or none in our tests, it missed measured formation enthalpies by 0.05 eV per atom and volumes by 1.5% on average. Its competing phases and elements may have used any of our builds. Put on one zero, their energies agreed within 0.13 meV per atom in nine of ten, but about one magnetic run in fifty ended in another state."}, "notes": ["A learned potential took the relaxation's first steps, and DFT finished it. No distortion of lower symmetry was looked for, except any that an order of spins or orbitals brings, so the crystal may be unstable against one.", "The hull is built from a list of measured and predicted phases of these elements, in the same method. Most of those were relaxed by a learned potential and then loosely by DFT, which in a few left the potential's cell as it was.", "In our tests the cohesive energies of 22 transition metals missed by 0.4 eV per atom on average, and a compound carries its elements' errors in proportion.", "The states at the Fermi level are averaged over about 0.1 eV.", "A label such as Cu1 counts that element's sites, in the structure's order.", "The formation energy is relative to hcp Y (ferromagnetic in r²SCAN, unlike the real metal; the moments lower that metal by about 40 meV per Y atom), fcc Cu and hcp Zn.", "Our list of phases has no other structure of this formula, so none was compared."], "structure": {"cell": {"a": 4.866, "c": 8.022}, "sites": [["Y", "1a", 0, 0, 0], ["Cu", "1b", "1/3", "2/3", 0.0656], ["Cu", "1b", "1/3", "2/3", 0.5654], ["Cu", "3d", 0.1652, 0.8348, 0.322], ["Cu", "3d", 0.5031, 0.4969, 0.8029], ["Zn", "1a", 0, 0, 0.6075], ["Zn", "1c", "2/3", "1/3", 0.174], ["Zn", "1c", "2/3", "1/3", 0.5131]], "relaxed_in": "r²SCAN", "before_relaxation": {"source": "a calculated one from the Alexandria database", "space_group": "P3m1", "cell": {"a": 4.963, "c": 8.03}, "sites": [["Y", "1a", 0, 0, 0], ["Cu", "1b", "1/3", "2/3", 0.0634], ["Cu", "1b", "1/3", "2/3", 0.5645], ["Cu", "3d", 0.1648, 0.8352, 0.3206], ["Cu", "3d", 0.5035, 0.4965, 0.8031], ["Zn", "1a", 0, 0, 0.6061], ["Zn", "1c", "2/3", "1/3", 0.1677], ["Zn", "1c", "2/3", "1/3", 0.5093]]}}, "values": {"formation_energy_eV_per_atom": -0.074, "energy_above_hull_meV_per_atom": 99, "cohesive_energy_eV_per_atom": 3.38, "band_gap_eV": 0.0, "states_at_fermi_level_per_eV_per_atom": 0.4, "unenhanced_sommerfeld_coefficient_mJ_per_K2_per_mol_of_atoms": 0.95, "density_g_per_cm3": 8.01, "volume_Å3_per_atom": 13.71, "magnetic_order": "none", "dimensions_of_bonding": 3, "is_polar": true, "nearest_neighbours_Å": {"Cu–Cu": 2.38, "Cu–Zn": 2.68, "Y–Cu": 2.86}, "neighbours": {"Y": "12 Cu (3 at 2.86, 6 at 2.90 and 3 at 2.93 Å) and 4 Zn (3 at 3.14 and 1 at 3.15 Å)", "Cu1": "6 Cu (3 at 2.50 and 3 at 2.55 Å), 3 Y at 2.86 Å and 3 Zn at 2.94 Å [icosahedron]", "Cu2": "6 Cu (3 at 2.38 and 3 at 2.41 Å) and 6 Zn (3 at 2.83 and 3 at 2.84 Å) [icosahedron]", "Cu3": "6 Cu (3 at 2.41, 2 at 2.45 and 1 at 2.50 Å), 5 Zn (1 at 2.68, 2 at 2.71 and 2 at 2.88 Å) and 1 Y at 2.93 Å [icosahedron]", "Cu4": "6 Cu at 2.38 to 2.55 Å, 4 Zn (1 at 2.70, 2 at 2.89 and 1 at 3.28 Å) and 2 Y at 2.90 Å [distorted icosahedron]", "Zn1": "12 Cu (3 at 2.68, 3 at 2.83 and 6 at 2.89 Å), 3 Zn at 2.91 Å and 1 Y at 3.15 Å", "Zn2": "12 Cu (6 at 2.71, 3 at 2.94 and 3 at 3.28 Å), 1 Zn at 2.72 Å and 3 Y at 3.14 Å", "Zn3": "12 Cu (3 at 2.70, 3 at 2.84 and 6 at 2.88 Å) and 4 Zn (1 at 2.72 and 3 at 2.91 Å)"}, "lowest_mixture_of_other_formulas": [{"formula": "Cu3Zn", "space_group": "Pm-3m", "share_of_atoms": 0.5, "formation_energy_eV_per_atom": -0.076, "structure_is_by_analogy": true}, {"formula": "Y2Cu7Zn3", "space_group": "P2/m", "share_of_atoms": 0.5, "formation_energy_eV_per_atom": -0.27, "structure_is_by_analogy": true}], "energy_above_that_mixture_meV_per_atom": 99}, "notes_on_the_results": {"notes": ["No lower state came from starting with parallel spins."]}, "run_times": {"relaxation_and_ground_state": ["The learned potential PET-MAD, first guess at the structure, which DFT may not use (12 atoms): 17 s on 4 vCPUs (Intel Xeon).", "r²SCAN single point, 5 runs (12 atoms): from 22 s (243 k-points, light settings) to 53 s (700 k-points) on 4 vCPUs (Intel Xeon), summing to 3.0 min.", "r²SCAN relaxation, 2 runs (12 atoms): 26 s (288 k-points, 6 steps) and 39 s (700 k-points, 5 steps) on 16 vCPUs (Intel Xeon).", "r²SCAN single point with band energies (12 atoms, 320 k-points, bands at 161 k-points): 29 s on 16 vCPUs (Intel Xeon).", "Together these used 38 vCPU-minutes."]}}